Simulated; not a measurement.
{"formula": "LiIn2AsSe2", "space_group": "I-4m2", "property": "band gap", "method": {"name": "HSE06, without phonons or spin–orbit coupling, but for the values that name the coupling", "program": "dft", "known_error": "In our tests on 150 semiconductors to which it gave 1 to 4 eV, HSE06 missed the measured gap by 0.3 eV on average, and was up to about 1 eV too narrow in ionic ones."}, "notes": ["The change that spin–orbit coupling makes to the gap is from HSE06 made self-consistent with it.", "In our tests on 16 gaps under 4 eV, HSE06 with the coupling was 0.2 eV narrower than measured on average, and it can be 1 eV narrower in an ionic crystal."], "values": {"band_gap_eV": 1.46, "gap_type": "direct", "valence_top_at": "Γ", "conduction_bottom_at": "Γ", "least_direct_gap_eV": 1.46, "band_gap_with_spin_orbit_eV": 1.34, "least_direct_gap_with_spin_orbit_eV": 1.34}, "structure": {"cell": {"a": 4.221, "c": 17.874}, "sites": [["Li", "2a", 0, 0, 0], ["In", "4e", 0, 0, 0.3361], ["As", "2c", 0, 0.5, 0.25], ["Se", "4f", 0, 0.5, 0.5775]], "relaxed_in": "r²SCAN+rVV10", "starting_structure": "a calculated one, made by putting other elements into a structure from the Materials Project or the Crystallography Open Database and relaxing it with the learned potential PET-OMat"}, "ground_state": {"method": "r²SCAN+rVV10", "program": "dft", "energy_above_hull_meV_per_atom": 8, "band_gap_eV": 1.05, "magnetic_order": "none"}, "run_times": {"this_property": ["HSE06 single point with band energies (6 atoms, 147 k-points, bands at 2 k-points): 61 s on 16 vCPUs (Intel Xeon).", "r²SCAN+SOC single point with band energies (6 atoms, 75 k-points, with a search for the band edges over many further k-points): 17 s on 16 vCPUs (Intel Xeon).", "HSE06+SOC single point (6 atoms, 147 k-points): 3.2 min on 16 vCPUs (Intel Xeon).", "r²SCAN single point, 2 runs (6 atoms): 9 s (64 k-points) and 14 s (243 k-points) on 4 vCPUs (Intel Xeon).", "r²SCAN single point with band energies, 2 runs (6 atoms, 64 k-points): 8 s (bands at 3 k-points) and 16 s (bands at 54 k-points) on 4 vCPUs (Intel Xeon).", "Together these used 76 vCPU-minutes."]}}